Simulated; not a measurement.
{"formula": "K4AgBr6", "space_group": "P4/mnc", "property": "electric field gradients and quadrupole couplings", "method": {"name": "r²SCAN+rVV10", "program": "dft", "known_error": "In our tests on 74 crystals, none a known magnet or with a U, 83 quadrupole couplings lay typically 10% from the measured ones, but small ones can be far off, and in four salts with nearly degenerate d orbitals Fe's Mössbauer splittings were mostly 1.6 to 3 times too large."}, "notes": ["The gradients are for atoms at rest. Vzz is the tensor's principal value of largest size. A coupling is the size of eQVzz/h, for the isotope's tabulated quadrupole moment Q (Stone, IAEA, INDC(NDS)-0833, 2021). A site's number counts its element's sites in the structure's order.", "The gradients are those of the magnetic state, whose order, uneven filling of the orbitals or slight distortion can give a site a gradient or an asymmetry that the structure's symmetry forbids. Where it makes a site's atoms differ, the largest is given. An NQR line leaves out the hyperfine field of that order, which would split it.", "The remaining notes are on the crystal's structure and ground state.", "r²SCAN+rVV10 can choose the wrong magnetic order, or give one to a crystal that really has none."], "caution": "The crystal's structure or ground state is in some doubt; see the notes after the results.", "structure": {"cell": {"a": 8.781, "c": 8.586}, "sites": [["K", "8g", 0.157, 0.657, 0.25], ["Ag", "2a", 0, 0, 0], ["Br", "4e", 0, 0, 0.303], ["Br", "8h", 0.1161, 0.3129, 0]], "relaxed_in": "r²SCAN+rVV10", "starting_structure": "a calculated one from the Alexandria database"}, "values": {"sites": {"K": {"Vzz_1e21_V_per_m2": -1.27, "asymmetry": 0.39, "isotope": "39K", "quadrupole_coupling_size_MHz": 1.86, "highest_NQR_line_MHz": 0.952}, "Ag": {"Vzz_1e21_V_per_m2": 5.41, "asymmetry": 0.0}, "Br1": {"Vzz_1e21_V_per_m2": 37.2, "asymmetry": 0.0, "Vzz_axis": "along c (towards a neighbouring Ag)", "isotope": "79Br", "quadrupole_coupling_size_MHz": 278, "highest_NQR_line_MHz": 139}, "Br2": {"Vzz_1e21_V_per_m2": 13.6, "asymmetry": 0.06, "Vzz_axis": "at right angles to c (towards a neighbouring Ag)", "isotope": "79Br", "quadrupole_coupling_size_MHz": 101, "highest_NQR_line_MHz": 50.7}}}, "ground_state": {"method": "r²SCAN+rVV10", "program": "dft", "energy_above_hull_meV_per_atom": 17, "magnetic_order": "antiferromagnetic"}, "notes_on_the_results": {"notes": ["By Löwdin's projections, Br1's p orbital along the axis of Vzz holds 1.63 electrons, and the two across it 1.95 each on average; Br2's p orbital along the axis of Vzz holds 1.83 electrons, and the two across it 1.93 each on average. These counts move charge from anions to cations, so they compare only between sites with like neighbours, and to about 0.03 electron. In our tests such counts followed large changes of a gradient, but not always those of about 10%.", "The remaining notes are on the crystal's structure and ground state.", "In r²SCAN+rVV10, a gap as narrow as this crystal's is often half the real one, or less."]}, "run_times": {"this_property": ["r²SCAN+rVV10 single point with electric field gradients (44 atoms, 64 k-points, spin-polarised): 3.3 min on 16 vCPUs (Intel Xeon).", "r²SCAN+rVV10 single point (44 atoms, 64 k-points, spin-polarised): 6.1 min on 16 vCPUs (Intel Xeon).", "Together these used 2.5 vCPU-hours."]}}